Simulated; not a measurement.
{"formula": "SrHgPaBr6", "space_group": "P-31c", "property": "orbital make-up of the electronic states", "method": {"name": "r²SCAN+rVV10, with Löwdin's projections of the states", "program": "our DFT code", "known_error": "In our tests on 61 crystals, our DFT code and VASP agreed within 0.05 eV on a centre and 1 point on a share nine times in ten, but another choice of orbitals often changes a share by 10 to 60% of itself, and typically moves a centre by 0.1 eV, or by 0.3 for an early metal's d and 0.7 for a metal's p."}, "notes": ["Our DFT code projects the states on free atoms' orbitals, made orthogonal by Löwdin's method, and our own script averages over energy, so counts and shares are approximate.", "A shell's centre is the mean energy of the middle 80% of its filled states, over all its element's atoms, and its marks are the means around their 10% and 90% points. Its count includes its share of the bonds, so a formally empty shell has one too.", "In reality the 5f states of Pa are much changed by spin–orbit coupling and by correlation, which are left out, so their figures are only a rough guide.", "The shares of the highest filled and the lowest empty state are means over any states that are degenerate with them. Those within 0.3 eV can differ, since a flatter band nearby can outweigh that state.", "The rest of the states lies in shells that aren't named, such as most elements' outer s, or in no orbital, as between the atoms. Most metals' empty p shells aren't projected on, so their neighbours' counts and shares take in part of that weight.", "The empty d shell of Sr is projected on for the shares, and not for the counts.", "The d shells of Sr and Pa are wide enough to take in part of the neighbours' states, so their weight in the filled states can be too high.", "These states are calculated without spin–orbit coupling, which would split Br 4p and Hg 5d.", "The remaining notes are on the crystal's structure and ground state.", "Few compounds of Pa have been made, so a missing competing phase is likelier than usual.", "A partly filled 5f shell has several states in r²SCAN, and a calculation can end in one that is up to 0.1 eV per atom above the lowest, with another gap and another ranking of the magnetic orders.", "r²SCAN puts the filled 5f levels of protactinium too high and the empty ones too low, so the real gap may be much wider than r²SCAN's, as it was by 1.5 to 2 eV in our tests of three dioxides.", "With spin–orbit coupling a gap in r²SCAN+rVV10 is usually too narrow, so it needn't be nearer the real one than the gap without.", "r²SCAN+rVV10 can choose the wrong magnetic order, or give one to a crystal that really has none."], "caution": "The crystal's structure or ground state is in some doubt; see the notes after the results.", "values": {"filled_shells": {"Hg 5d": {"electrons_per_atom": 10.0, "centre_eV": -4.81, "lower_mark_eV": -4.9, "upper_mark_eV": -4.5}, "Pa 6d": {"electrons_per_atom": 2.2, "centre_eV": null, "lower_mark_eV": null, "upper_mark_eV": -3.4}, "Pa 5f": {"electrons_per_atom": 1.8, "centre_eV": -1.28, "lower_mark_eV": -3.4, "upper_mark_eV": 0.0}, "Br 4p": {"electrons_per_atom": 5.4, "centre_eV": -3.43, "lower_mark_eV": -4.4, "upper_mark_eV": -2.7}}, "shares_within_0.3_eV_of_the_valence_band_top_percent": {"Pa 5f": 98, "Br 4p": 1, "the rest": 1}, "shares_within_0.3_eV_of_the_conduction_band_bottom_percent": {"Pa 5f": 86, "Br 4p": 10, "Sr 4d": 1, "Pa 6d": 1, "the rest": 2}, "shares_of_the_highest_filled_state_percent": {"Pa 5f": 92, "Br 4p": 3, "the rest": 5}, "shares_of_the_lowest_empty_state_percent": {"Pa 5f": 86, "Br 4p": 7, "Sr 4d": 3, "Pa 6d": 1, "the rest": 3}, "other_spins_edge_below_the_valence_band_top_eV": 0.5, "other_spins_edge_above_the_conduction_band_bottom_eV": 0.45, "top_and_bottom_have_opposite_spins": false}, "structure": {"cell": {"a": 7.751, "c": 13.992}, "sites": [["Sr", "2c", "1/3", "2/3", 0.25], ["Hg", "2b", 0, 0, 0], ["Pa", "2d", "2/3", "1/3", 0.25], ["Br", "12i", 0.0231, 0.3948, 0.6313]], "relaxed_in": "r²SCAN+rVV10", "starting_structure": "a calculated one from the Alexandria database"}, "ground_state": {"method": "r²SCAN+rVV10", "program": "our DFT code", "energy_above_hull_meV_per_atom": 103, "magnetic_order": "ferromagnetic", "kind_of_order_is_decided_in_this_method": false}, "notes_on_the_results": {"notes": ["Part of Pa 6d lies far down, among the s bands, which pull its lower mark down to −15.6 eV, and can pull its centre too, which comes out at −5.61 eV, so neither is given as a value.", "Energies are from the valence-band top, and states are counted down to −12 eV, or −17 for Hg 5d, Pa 6d and Br 4p. A shell may have gaps between its marks, so its centre is a mean and needn't be a level. Weight in a distant band can pull a mark far out, and the centre too.", "The remaining notes are on the crystal's structure and ground state.", "The crystal's relaxation moved far from the starting structure.", "The crystal's strongest bonds, judged by their lengths, formed layers before its relaxation, and now form a three-dimensional network.", "The ground state's moments on protactinium are the spins alone, without the orbital moments that spin–orbit coupling brings. The real moments on protactinium, and their order, may be quite different, or they may vanish.", "The magnetic order is undecided, since the lowest states are too close to rank with confidence. The spins lie 7.8 Å or more apart and hardly couple, so they would be paramagnetic at all but the lowest temperatures."]}, "run_times": {"this_property": ["Our DFT code, r²SCAN+rVV10 single point with density of states, 2 runs (18 atoms, 48 k-points, 324-point k-mesh for the density of states, spin-polarised): 96 s to 1.9 min each on 16 vCPUs (Intel Xeon).", "Of these, the runs added for the analysis of the shells (methods run: r²SCAN+rVV10) used 26 vCPU-minutes.", "Of these, the runs added for the analysis of the band edges (methods run: r²SCAN+rVV10) used 31 vCPU-minutes.", "A calculation may also rest on runs that weren't added for it."]}}